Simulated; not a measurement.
{"formula": "HfZrCSb", "space_group": "P6_3mc", "property": "electric field gradients and quadrupole couplings", "method": {"name": "r²SCAN", "program": "dft", "known_error": "In our tests on 74 crystals, 83 quadrupole couplings of various elements lay typically 10% from the measured ones, and within 25% four times in five, though small ones can be far off."}, "notes": ["The gradients are for atoms at rest. Vzz is the tensor's principal value of largest size. A coupling is the size of eQVzz/h, for the isotope's tabulated quadrupole moment Q (Stone, IAEA, INDC(NDS)-0833, 2021).", "Spin–orbit coupling is left out, which can move the gradients at and beside Hf and Sb. In our tests it moved some heavy elements' by next to nothing, and Bi's in Bi₂Se₃ by over half."], "caution": "Some of these results are doubtful; see the notes after them.", "values": {"sites": {"Hf": {"Vzz_1e21_V_per_m2": 6.72, "asymmetry": 0.0, "isotope": "177Hf", "quadrupole_coupling_size_MHz": 548, "highest_NQR_line_MHz": 117}, "Zr": {"Vzz_1e21_V_per_m2": 2.49, "asymmetry": 0.0, "isotope": "91Zr", "quadrupole_coupling_size_MHz": 10.6, "highest_NQR_line_MHz": 3.18}, "C": {"Vzz_1e21_V_per_m2": 0.08, "asymmetry": 0.0}, "Sb": {"Vzz_1e21_V_per_m2": -18.7, "asymmetry": 0.0, "Vzz_axis": "along c", "isotope": "121Sb", "quadrupole_coupling_size_MHz": 246, "highest_NQR_line_MHz": 73.7}}}, "structure": {"cell": {"a": 3.438, "c": 13.824}, "sites": [["Hf", "2b", "1/3", "2/3", 0], ["Zr", "2b", "1/3", "2/3", 0.3253], ["C", "2a", 0, 0, 0.4161], ["Sb", "2b", "1/3", "2/3", 0.6614]], "relaxed_in": "r²SCAN", "starting_structure": "a calculated one from the Open Quantum Materials Database"}, "ground_state": {"method": "r²SCAN", "program": "dft", "energy_above_hull_meV_per_atom": 81, "magnetic_order": "none"}, "notes_on_the_results": {"notes": ["By Löwdin's projections, Sb's p orbital along the axis of Vzz holds 1.33 electrons, and the two across it 1.13 each on average. These counts move charge from anions to cations, so they compare only between sites with like neighbours, and to about 0.03 electron. In our tests an imbalance of under 0.2 electron followed the gradient poorly.", "At Hf, Zr and C, a coarser mesh of k-points may change the gradient by up to a quarter, or by 0.04 × 10²¹ V/m² where it is small."]}, "run_times": {"this_property": ["r²SCAN single point with electric field gradients (8 atoms, 3,456 k-points): 16 s on 16 vCPUs (AMD EPYC).", "r²SCAN single point with electric field gradients (8 atoms, 1,805 k-points): 31 s on 4 vCPUs (Intel Xeon).", "r²SCAN single point (8 atoms, 784 k-points): 28 s on 4 vCPUs (AMD EPYC).", "Together these used 8.2 vCPU-minutes."]}}